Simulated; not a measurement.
{"series": "added O (2 for each (1×1) cell), on bare fcc (110) faces of the class: metal", "what_changes": "the material, and with it the slab's cell and thickness", "about": "These values are gathered from the members' own records, and the series may have further members that aren't given here. A pair of members is compared in the methods that have both. The methods disagree on it if two put it in opposite orders, each by more than any stated margin, and it's otherwise too close to tell if one is within that margin. Signs are counted likewise. A percentage is null where the mean size is within the margin. Agreement between methods doesn't show that they're right.", "quantities": [{"quantity": "the mean energy of 1/2 O₂(g) → O(surface), in eV", "methods_and_checks": ["r²SCAN+rVV10, on the lowest structures that a search on learned potentials and DFT's relaxations found. A mean or a change counts from the starting surface. RPBE and rev-vdW-DF2 are single points on the r²SCAN+rVV10 structures and lattice, and of those only rev-vdW-DF2 has dispersion. The cell keeps the untreated lattice, so a modified layer can be strained. Energies have no zero-point, thermal or spin–orbit terms, and none is a barrier. Against measurements, r²SCAN+rVV10 overbound atoms on metals by a mean 12% of their bonds (28% for halogens), where RPBE erred by 5%, and its shifts of levels were off by 38%. Both missed our marks."], "members": [{"member": "bare Al(110), at 17.8 per nm²", "note": "Back bonds broken in the cell: 41. Added atoms that lie beneath a neighbour: 5. Atoms other than H, N, O, S and halogens that lie over 1.2 Å from the starting places that they best match: 10 Al (up to 2.7 Å; 6 lifted by over 1.5 Å, and at most 2.4). With so many moved, another matching of the atoms could give far fewer broken and new bonds. New bonds among the surface's own atoms: 1 Al–Al.", "r²SCAN+rVV10": -5.03, "RPBE": -4.32, "rev-vdW-DF2": -4.87}, {"member": "bare Cu(110), at 22.3 per nm²", "note": "Back bonds broken in the cell: 60. Added atoms that lie beneath a neighbour: 8. Atoms other than H, N, O, S and halogens that lie over 1.2 Å from the starting places that they best match: 10 Cu (up to 3.0 Å; 10 lifted by over 1.5 Å, and at most 3.0). With so many moved, another matching of the atoms could give far fewer broken and new bonds. New bonds among the surface's own atoms: 8 Cu–Cu. Its own record lists a doubt.", "r²SCAN+rVV10": -1.6, "RPBE": -0.95, "rev-vdW-DF2": -1.45}], "agreement": {"margin": 0.03, "all methods": {"on_each_member's_sign": {"agree": 2, "disagree": 0}, "on_each_pair's_order": {"agree": 1, "disagree": 0}}, "RPBE against r²SCAN+rVV10": {"on_each_member's_sign": {"agree": 2, "disagree": 0}, "on_each_pair's_order": {"agree": 1, "disagree": 0}, "mean_difference": 0.68, "mean_absolute_difference_as_percent_of_the_mean_size": 20.5, "mean_absolute_difference_in_changes_between_members_as_percent_of_their_mean_size": 1.7}, "rev-vdW-DF2 against r²SCAN+rVV10": {"on_each_member's_sign": {"agree": 2, "disagree": 0}, "on_each_pair's_order": {"agree": 1, "disagree": 0}, "mean_difference": 0.155, "mean_absolute_difference_as_percent_of_the_mean_size": 4.7, "mean_absolute_difference_in_changes_between_members_as_percent_of_their_mean_size": 0.3}}}, {"quantity": "the change of the work function, in eV", "methods_and_checks": ["r²SCAN+rVV10, on the lowest structures that a search on learned potentials and DFT's relaxations found. A mean or a change counts from the starting surface. RPBE and rev-vdW-DF2 are single points on the r²SCAN+rVV10 structures and lattice, and of those only rev-vdW-DF2 has dispersion. The cell keeps the untreated lattice, so a modified layer can be strained. Energies have no zero-point, thermal or spin–orbit terms, and none is a barrier. Against measurements, r²SCAN+rVV10 overbound atoms on metals by a mean 12% of their bonds (28% for halogens), where RPBE erred by 5%, and its shifts of levels were off by 38%. Both missed our marks. A rebuilt layer's shift of levels depends on the structure that its search ended in, which all the methods share. In 76 such layers a second search moved it by a mean 22% (0.24 eV) in r²SCAN+rVV10, and by up to 2 eV, with a change of sign. It moved 78 plain overlayers' shifts by a mean 4%, and seven of those by 0.05 to 0.5 eV."], "members": [{"member": "bare Al(110), at 17.8 per nm²", "r²SCAN+rVV10": 0.03, "RPBE": 0.03, "rev-vdW-DF2": 0.14}, {"member": "bare Cu(110), at 22.3 per nm²", "note": "Its own record lists a doubt.", "r²SCAN+rVV10": 0.84, "RPBE": 0.77, "rev-vdW-DF2": 0.83}], "agreement": {"margin": 0.03, "all methods": {"on_each_member's_sign": {"agree": 1, "disagree": 0, "too_close_to_tell": 1}, "on_each_pair's_order": {"agree": 1, "disagree": 0}}, "RPBE against r²SCAN+rVV10": {"on_each_member's_sign": {"agree": 1, "disagree": 0, "too_close_to_tell": 1}, "on_each_pair's_order": {"agree": 1, "disagree": 0}, "mean_difference": -0.035, "mean_absolute_difference_as_percent_of_the_mean_size": 8.0, "mean_absolute_difference_in_changes_between_members_as_percent_of_their_mean_size": 8.6}, "rev-vdW-DF2 against r²SCAN+rVV10": {"on_each_member's_sign": {"agree": 1, "disagree": 0, "too_close_to_tell": 1}, "on_each_pair's_order": {"agree": 1, "disagree": 0}, "mean_difference": 0.05, "mean_absolute_difference_as_percent_of_the_mean_size": 13.8, "mean_absolute_difference_in_changes_between_members_as_percent_of_their_mean_size": 14.8}}}]}